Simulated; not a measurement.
{"formula": "C10H8Br2CdN2", "space_group": "C2/c", "property": "band gap under pressure", "method": {"name": "r²SCAN+rVV10, from cells of slightly less and more volume with the shape and atoms relaxed, at 0 K", "program": "dft", "known_error": "In our tests of r²SCAN on nine mostly stiff crystals without moments, the gap's dE/d ln V was on average 1.0 eV from the measured one and its dE/dP 7 meV per GPa, though a soft crystal's error per GPa can be many times that."}, "notes": ["Its molecules, chains or layers are only weakly bound to one another, so the modulus, and any slope per GPa, is rough.", "The remaining notes are on the crystal's structure and ground state.", "The gap in r²SCAN+rVV10 is typically 20 to 30% too narrow, by our tests."], "caution": "Some of these results are doubtful; see the notes after them.", "structure": {"cell": {"a": 16.787, "b": 9.587, "c": 7.203, "beta": 106.9}, "sites": [["N", "8f", 0.0736, 0.2098, 0.3925], ["H", "8f", 0.0601, 0.138, 0.828], ["H", "8f", 0.1703, 0.3192, 0.5739], ["H", "8f", 0.1997, 0.126, 0.0594], ["H", "8f", 0.2584, 0.1068, 0.6884], ["Cd", "4e", 0, 0.4099, 0.25], ["C", "8f", 0.0416, 0.0856, 0.3224], ["C", "8f", 0.0857, 0.0375, 0.8831], ["C", "8f", 0.149, 0.2157, 0.5211], ["C", "8f", 0.1645, 0.0309, 0.0137], ["C", "8f", 0.1973, 0.098, 0.5843], ["Br", "8f", 0.1019, 0.4068, 0.9912]], "relaxed_in": "r²SCAN+rVV10", "starting_structure": "a measured one from the Crystallography Open Database"}, "values": {"gap_slope_with_pressure_meV_per_GPa": -53.4, "gap_slope_with_log_volume_eV": 0.75, "least_direct_gap_slope_with_log_volume_eV": 0.94, "hydrostatic_bulk_modulus_GPa": 14.1}, "ground_state": {"method": "r²SCAN+rVV10", "program": "dft", "energy_above_hull_meV_per_atom": 190, "band_gap_eV": 2.77, "magnetic_order": "none"}, "notes_on_the_results": {"notes": ["With 2% less and more volume (steps of 0.02 in ln V), and the shape and atoms relaxed, the pressure changes by +0.31 and −0.26 GPa, which is a bulk modulus of 14.1 GPa. Each 1% of volume changes a by 0.49%, b by 0.18% and c by 0.44%, and the angles too.", "The r²SCAN+rVV10 gap changes by −15 meV when squeezed and by +15 meV when stretched, so dE/d ln V is 0.75 eV and dE/dP is −53.4 meV per GPa.", "The least direct gap changes by −19 meV when squeezed and by +19 meV when stretched, so its dE/d ln V is 0.94 eV and its dE/dP is −66.8 meV per GPa.", "Its elastic constants didn't settle whether the structure is mechanically stable, and these results are for it with its symmetry kept.", "A slope of under 1 eV in the volume is within the method's error, so even its sign is unsure."]}, "run_times": {"this_property": ["r²SCAN+rVV10 relaxation in a fixed cell, 9 runs (46 atoms, 75 k-points): from 20 s (1 step) to 94 s (9 steps) on 16 vCPUs (Intel Xeon), summing to 7.2 min.", "r²SCAN+rVV10 single point with band energies, 3 runs (46 atoms, 24 k-points, bands at 43 k-points): 19 to 26 s each on 16 vCPUs (Intel Xeon), summing to 69 s.", "Together these used 2.2 vCPU-hours."]}}